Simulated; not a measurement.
{"formula": "NaInHfF6", "space_group": "P-31c", "property": "effective masses", "method": {"name": "r²SCAN without spin–orbit coupling or phonons, as the bare bands' conductivity masses, averaged over each edge's carriers at 300 K", "program": "The DFT code and BoltzTraP2 26.3.1", "known_error": "We have no test on bands as narrow as its holes', whose masses depend strongly on the functional, and whose real carriers often hop as small polarons, while in our tests the electrons' masses of 12 semiconductors were 8% off HSE06's."}, "notes": ["A carrier's mass is the harmonic mean over directions.", "The distance to the next band is the least at one k-point, among the states within 0.1 eV of the edge.", "The remaining notes are on the crystal's structure and ground state.", "The gap of a halide in r²SCAN is typically 25 to 35% too narrow, by our tests."], "structure": {"cell": {"a": 5.851, "c": 11.158}, "sites": [["Na", "2c", "1/3", "2/3", 0.25], ["In", "2b", 0, 0, 0], ["Hf", "2d", "2/3", "1/3", 0.25], ["F", "12i", 0.0368, 0.3963, 0.6495]], "relaxed_in": "r²SCAN", "starting_structure": "a calculated one from the Alexandria database"}, "values": {"electron_mass_mₑ": 0.76, "electron_masses_by_direction_mₑ": {"in the ab plane": 0.94, "along c": 0.55}, "electron_density_of_states_mass_mₑ": 0.77, "effective_density_of_conduction_states_at_300_K_per_cm3": 1.7e+19, "conduction_bottom_at": "Γ", "distance_to_the_next_conduction_band_eV": 0.93, "hole_mass_mₑ": 3.3, "hole_masses_by_direction_mₑ": {"in the ab plane": 5.4, "along c": 1.9}, "hole_density_of_states_mass_mₑ": 4.1, "effective_density_of_valence_states_at_300_K_per_cm3": 2.1e+20, "valence_top_at": "Γ", "distance_to_the_next_valence_band_eV": 0.05}, "ground_state": {"method": "r²SCAN", "program": "dft", "energy_above_hull_meV_per_atom": 68, "magnetic_order": "none"}, "run_times": {"this_property": ["r²SCAN single point with band energies (18 atoms, 32 k-points, bands at 28 k-points): 19 s on 4 vCPUs (Intel Xeon).", "r²SCAN single point with band energies, 4 runs (18 atoms, 32 k-points): from 14 s (bands at 320 k-points) to 16 s (bands at 96 k-points) on 16 vCPUs, summing to 59 s.", "BoltzTraP2, band interpolation and Boltzmann transport (18 atoms, 4 bands, 256 irreducible k-points): 4 s on 4 vCPUs (AMD EPYC).", "Together these used 17 vCPU-minutes."]}}